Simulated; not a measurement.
{"formula": "HfTiCu3", "space_group": "P4/nmm", "property": "optical response and colour of a metal", "method": {"name": "r²SCAN", "program": "dft", "known_error": "In our tests on 21 metals, its reflectance near 633 nm missed the measured one by 4 percentage points in the median, but by 19 to 28 in copper, TiN and AuAl₂, and in an earlier test by 38 in VN."}, "notes": ["The spectrum is that of independent particles, without local fields or spin–orbit coupling. The free electrons' damping isn't calculated, but taken as 0.1 eV. The transitions between bands are smeared by 0.1 eV, and their lifetimes, which would smooth peaks and dips, are left out.", "A reflectance is a flat surface's at normal incidence, and the colour is that of its mirror reflection in daylight. They and ε are means over polarisations. The film is free-standing and has that mean ε, and the sunlight is AM1.5G. The sphere is far smaller than the wavelength, and a value for a range is a mean over photon energy.", "r²SCAN puts the filled d bands of Cu too high, so any transitions from them begin too low, in a true metal by some tenths of an eV. These are the figures of the magnetic order that is given, and can change much with that order. The plasma energy and colour can be far off if the moments are false.", "The lowest plasmon is taken as the first energy at which ε₁ rises through zero with an ε₂ under 2, or under 5 if that zero is sharp. The strongest peak of energy loss can lie far higher. Over 8 eV ε₁ often grazes zero, so the plasmon can be many eV wide, and another zero could have counted. Its energy hasn't been tested against measurement."], "caution": "The crystal's structure or ground state is in some doubt; see the notes after the results.", "values": {"unscreened_plasma_energy_of_free_electrons_eV": 3.15, "least_unscreened_plasma_energy_over_polarisations_eV": 1.86, "polarisation_of_plasmon_and_onset": "across c", "lowest_plasmon_eV": 14.47, "interband_onset_eV": null, "reflectance_percent": {"450 nm": 49, "550 nm": 53, "633 nm": 57, "650 nm": 57}, "permittivity_at_633_nm": {"ε1": 0.46, "ε2": 26}, "interband_ε2": {"0.5 eV": 38, "0.75 eV": 28, "1 eV": 37, "1.25 eV": 29, "1.5 eV": 26, "2 eV": 25, "3 eV": 15, "5 eV": 10}, "colour_CIELAB": {"L*": 78, "a*": 2, "b*": 4, "C*": 5}, "sunlight_absorbed_by_an_opaque_piece_percent": 45, "daylight_through_a_10_nm_film_percent": 22, "width_of_hyperbolic_range_eV": 0.0, "absorption_of_a_small_sphere_in_water_um2_per_um3": {"400 to 700 nm": 14, "700 to 1350 nm": 4.5}, "mean_interband_ε2_from_800_to_2500_nm": 31}, "structure": {"origin_choice": 2, "cell": {"a": 3.197, "c": 14.257}, "sites": [["Hf", "2c", 0.25, 0.25, 0.1506], ["Ti", "2c", 0.25, 0.25, 0.5583], ["Cu", "2c", 0.25, 0.25, 0.3437], ["Cu", "2c", 0.25, 0.25, 0.743], ["Cu", "2c", 0.25, 0.25, 0.9584]], "relaxed_in": "r²SCAN", "starting_structure": "a calculated one, made by putting other elements into a structure from the Materials Project or the Crystallography Open Database and relaxing it with the learned potential PET-OMat"}, "ground_state": {"method": "r²SCAN", "program": "dft", "energy_above_hull_meV_per_atom": 34, "magnetic_order": "antiferromagnetic", "kind_of_order_is_decided_in_this_method": false}, "notes_on_the_results": {"notes": ["The free electrons' plasma energy is 3.15 eV (3.6 across c and 1.9 along c). The plasmon is given for light polarised across c, where the crystal conducts best. That polarisation's ε₁ first rises through zero at 0.73 eV, but with an ε₂ of 29 that is too damped to count as a plasmon. The lowest zero that is sharp, or has little loss, is the plasmon at 14.47 eV.", "For light polarised across c, the ε₂ of the transitions between bands is already over 1 at 0.3 eV, the lowest energy that is looked at, so no onset is given. A clear window, in which it stays under 1 just above the plasmon, is looked for only where the plasmon lies under 5 eV.", "At 633 nm, depending on the polarisation, it reflects 55% across c and 62% along c, a contrast of 7 points.", "The absorption of a small sphere of it in water has no strong, clear peak between 0.5 and 5 eV, but rises to 51 μm² per μm³ by 5 eV. The sphere's plasmon needs ε₁ near −3.5 and a small ε₂.", "From 2.15 eV to 3.42 eV, ε₁ is negative for one polarisation and positive for another, and that is the widest of several such stretches. But to count as hyperbolic it has to be larger in size than ε₂ in both, and no such range is 0.05 eV wide. Within that stretch it comes nearest at 2.87 eV, where ε is 3.5 + 14i across c and −3.7 + 15i along c.", "The remaining notes are on the crystal's structure and ground state.", "The magnetic order is undecided, since the lowest states are too close to rank with confidence. Only some starts reach its moments, and DFT often gives such a metal moments that the real one lacks, so this one's may not be real."]}, "run_times": {"this_property": ["r²SCAN single point with independent-particle optics (10 atoms, 676 k-points, 338-point k-mesh for the optics, 161 bands, k·p interpolation between the k-points, spin-polarised): 88 s on 16 vCPUs (AMD EPYC)."]}}